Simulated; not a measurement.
{"material": "amorphous Al₄₉Y₂₄Hf₁₈Zr₉ oxide", "family": "amorphous high-κ oxides", "design": {"base": "Al", "second": "Hf", "second_percent": 18, "third": "Y", "third_percent": 24, "fourth": "Zr", "fourth_percent": 9, "nitrogen": 0}, "nominal_atomic_percent": {"Al": 18.6, "Hf": 6.83, "O": 62.05, "Y": 9.11, "Zr": 3.42}, "method": "One cell of this glass, which learned potentials quenched from the melt and DFT then relaxed. One cell's values scatter about the glass's. Springs kept the hot anions from pairing. So fast a quench leaves more disorder than a real glass has, and the composition may really crystallise or unmix. VASP then calculated the cells in r²SCAN+rVV10 at one k-point, without spin. A cell counts as relaxed if no force is over 0.15 eV/Å. A learned potential proposes how the ions follow a strain or a field, and directions in which it slides are pinned. That can leave one cell's modulus a fifth too high. The moduli are Voigt's averages, an upper bound. Neighbours are counted within 1.32 times the cation's usual distance to its three nearest anions, and their means are over the cations. The mean bond length averages each kind of bond's median. The formation energy is from the elements' crystals and molecules, whose runs had their own cutoff and k-meshes, with no correction. The electrons' responses are plain r²SCAN's. The spectrum is of independent electrons on a finer mesh, with the empty bands raised by HSE06's shift. Tauc's line is fitted where α is 30,000 to 200,000 per cm, and no gap is given where it ends well below the cells' lowest transitions. The index is at 633 nm, from ε∞ in a finite field, with that spectrum's dispersion.", "check_against_measurements": {"summary": "Against measurements on dense films and bulk glasses of oxides and oxynitrides, this method's mean error, and its root-mean-square error in a change, were: density 1% low and 5% (45 cases); Young's modulus 18% low and 21% (29 cases); index 1% high and 3% (34 cases); dielectric constant κ 3% low and 37% (76 cases); Tauc gap 13% low and 23% (31 cases, and 1 with no value). Over amorphous materials of all sorts, they were 1% high and 2% for 50 bond lengths, and 1% high and 13% for 53 coordination numbers. No formation energy or thermal conductivity was compared.", "properties": {"density": {"bar": "met", "least_change_taken_as_resolved": "12%"}, "Young's modulus": {"bar": "missed, with an error in a change of 21% (23% among films), against a bar of 11% and 64% for predicting no change", "least_change_taken_as_resolved": "26%"}, "refractive index": {"bar": "missed, with an error in a change of 4.1% among films, against a bar of 3.5% and 19% for predicting no change", "least_change_taken_as_resolved": "7%"}, "dielectric constant κ": {"bar": "missed, with an error in a change of 37% (45% among films), against a bar of 15% and 90% for predicting no change", "least_change_taken_as_resolved": "57%"}, "Tauc gap": {"bar": "missed, with an error in a change of 23%, against a bar of 9% and 39% for predicting no change", "least_change_taken_as_resolved": "26%"}, "mean bond length": {"bar": "missed, with an error in a change of 2.7% among films, against a bar of 2% and 22% for predicting no change", "least_change_taken_as_resolved": "4%"}, "mean coordination number": {"bar": "missed, with an error in a change of 13% (15% among films), against a bar of 10% and 69% for predicting no change", "least_change_taken_as_resolved": "17%"}}}, "atoms_in_the_cell": {"Al": 19, "Hf": 7, "O": 64, "Y": 9, "Zr": 4}, "density_g_per_cm3": 5.22, "youngs_modulus_gpa": 132.98, "mean_coordination": 5.487, "mean_bond_length_angstrom": 2.055, "formation_energy_ev_per_atom": -3.538, "static_dielectric_constant": 13.135, "refractive_index": 1.884, "tauc_gap_ev": 5.648, "bulk_modulus_gpa": 125.553, "shear_modulus_gpa": 50.239, "electronic_dielectric_constant": 3.467, "hse06_gap_between_levels_at_gamma_ev": 5.533, "failures": [], "structure_from_the_learned_potential": {"cubic_cell_side_angstrom": 10.797, "positions_angstrom": {"Al": [[5.932, 4.068, 2.861], [6.296, 2.541, 5.874], [10.412, 5.495, 8.468], [6.582, 7.763, 0.758], [3.673, 0.011, 2.253], [6.35, 0.935, 3.675], [5.44, 7.321, 7.492], [1.267, 4.553, 0.108], [4.284, 0.684, 7.092], [1.885, 7.68, 3.446], [7.275, 4.472, 8.031], [5.263, 2.259, 9.112], [4.632, 2.413, 1.148], [7.934, 6.579, 3.45], [9.663, 0.665, 5.475], [8.938, 2.138, 3.016], [8.037, 9.296, 3.22], [0.022, 1.756, 0.741], [2.988, 4.882, 2.819]], "Hf": [[2.076, 9.91, 5.485], [0.839, 2.646, 8.309], [2.373, 8.055, 8.141], [10.258, 9.691, 8.226], [5.332, 10.032, 9.416], [3.223, 7.697, 0.814], [1.661, 5.039, 5.786]], "O": [[0.643, 8.867, 4.135], [6.268, 0.992, 9.934], [6.563, 6.04, 7.93], [6.427, 9.879, 3.846], [4.91, 1.183, 2.682], [10.425, 5.188, 0.574], [8.971, 9.309, 9.751], [3.29, 6.624, 2.72], [8.984, 5.524, 4.538], [9.029, 2.169, 4.783], [5.659, 10.46, 7.462], [0.611, 0.664, 5.28], [10.494, 5.521, 6.689], [0.975, 6.28, 4.145], [4.048, 6.835, 8.42], [6.397, 3.346, 1.278], [3.172, 9.583, 7.233], [1.147, 2.676, 10.555], [2.593, 5.867, 10.777], [1.531, 4.357, 1.984], [3.329, 0.792, 5.632], [1.094, 8.932, 9.465], [9.215, 2.053, 0.084], [0.609, 0.647, 8.543], [7.882, 6.833, 0.005], [6.363, 8.408, 8.604], [7.693, 1.049, 2.451], [9.216, 9.471, 1.803], [3.88, 0.872, 8.833], [5.155, 2.346, 7.241], [8.904, 3.784, 2.411], [0.967, 4.6, 9.053], [4.052, 9.105, 2.044], [10.598, 1.673, 2.538], [8.243, 8.033, 4.519], [2.195, 0.155, 3.254], [6.733, 0.921, 5.441], [1.343, 8.117, 1.711], [0.727, 8.895, 6.793], [8.73, 5.041, 8.829], [2.998, 4.319, 4.487], [4.235, 3.87, 2.195], [5.1, 6.844, 0.521], [4.218, 3.133, 10.297], [9.959, 2.983, 7.467], [3.592, 9.027, 10.032], [2.083, 6.617, 6.798], [9.094, 0.015, 6.967], [9.447, 6.732, 2.416], [10.214, 7.085, 9.118], [0.507, 0.056, 0.755], [3.085, 8.475, 4.537], [6.449, 3.696, 9.307], [3.482, 0.956, 0.785], [6.146, 2.918, 4.158], [6.417, 9.428, 0.247], [6.37, 5.688, 3.374], [7.045, 7.899, 2.417], [7.426, 3.743, 6.488], [1.907, 3.198, 6.723], [0.31, 3.807, 4.567], [9.241, 10.403, 4.127], [5.641, 7.893, 5.894], [8.86, 8.242, 7.169]], "Y": [[5.121, 7.884, 3.775], [10.145, 7.728, 0.515], [10.147, 7.503, 5.463], [7.163, 9.634, 6.13], [2.162, 0.062, 10.063], [8.022, 0.154, 0.334], [4.606, 5.248, 9.919], [8.237, 4.016, 0.234], [2.028, 2.182, 4.508]], "Zr": [[10.478, 5.049, 2.778], [0.151, 10.341, 2.774], [8.124, 7.314, 8.82], [9.385, 3.934, 5.737]]}}, "structure_relaxed_by_dft": {"cubic_cell_side_angstrom": 10.792, "positions_angstrom": {"Al": [[5.938, 4.066, 2.855], [6.296, 2.542, 5.872], [10.417, 5.494, 8.45], [6.584, 7.756, 0.758], [3.679, 0.009, 2.255], [6.344, 0.94, 3.679], [5.432, 7.314, 7.5], [1.274, 4.543, 0.107], [4.275, 0.675, 7.09], [1.884, 7.68, 3.447], [7.272, 4.467, 8.028], [5.255, 2.257, 9.107], [4.64, 2.407, 1.143], [7.935, 6.583, 3.441], [9.657, 0.67, 5.472], [8.924, 2.149, 3.01], [8.031, 9.3, 3.217], [0.015, 1.761, 0.742], [2.995, 4.876, 2.81]], "Hf": [[2.074, 9.906, 5.488], [0.839, 2.641, 8.302], [2.364, 8.05, 8.153], [10.252, 9.671, 8.221], [5.323, 10.027, 9.421], [3.228, 7.693, 0.815], [1.659, 5.036, 5.781]], "O": [[0.644, 8.863, 4.138], [6.258, 0.996, 9.937], [6.556, 6.035, 7.933], [6.415, 9.877, 3.84], [4.902, 1.191, 2.692], [10.427, 5.184, 0.573], [8.964, 9.294, 9.75], [3.278, 6.619, 2.72], [8.988, 5.533, 4.53], [9.023, 2.169, 4.777], [5.649, 10.444, 7.466], [0.61, 0.655, 5.266], [10.498, 5.517, 6.674], [0.978, 6.279, 4.143], [4.043, 6.833, 8.43], [6.398, 3.342, 1.273], [3.156, 9.592, 7.249], [1.151, 2.663, 10.546], [2.588, 5.864, 10.775], [1.537, 4.342, 1.982], [3.326, 0.788, 5.624], [1.077, 8.927, 9.485], [9.203, 2.072, 0.093], [0.604, 0.64, 8.534], [7.872, 6.806, 0.004], [6.35, 8.395, 8.62], [7.691, 1.04, 2.458], [9.21, 9.471, 1.806], [3.875, 0.878, 8.831], [5.156, 2.341, 7.238], [8.896, 3.795, 2.415], [0.963, 4.591, 9.051], [4.054, 9.099, 2.039], [10.583, 1.677, 2.537], [8.23, 8.031, 4.519], [2.193, 0.156, 3.242], [6.727, 0.919, 5.445], [1.349, 8.131, 1.717], [0.731, 8.873, 6.8], [8.733, 5.047, 8.804], [2.997, 4.313, 4.477], [4.242, 3.864, 2.192], [5.099, 6.839, 0.536], [4.211, 3.132, 10.292], [9.96, 2.982, 7.45], [3.578, 9.016, 10.019], [2.098, 6.602, 6.808], [9.097, 0.011, 6.962], [9.446, 6.733, 2.404], [10.217, 7.086, 9.098], [0.492, 0.061, 0.756], [3.084, 8.478, 4.532], [6.445, 3.694, 9.305], [3.498, 0.941, 0.774], [6.167, 2.915, 4.151], [6.415, 9.421, 0.249], [6.374, 5.686, 3.36], [7.052, 7.903, 2.412], [7.422, 3.748, 6.481], [1.908, 3.193, 6.717], [0.311, 3.8, 4.561], [9.237, 10.394, 4.13], [5.637, 7.886, 5.9], [8.85, 8.24, 7.165]], "Y": [[5.122, 7.878, 3.783], [10.158, 7.748, 0.5], [10.136, 7.502, 5.458], [7.158, 9.627, 6.127], [2.15, 0.068, 10.063], [8.014, 0.162, 0.334], [4.619, 5.24, 9.921], [8.232, 4.051, 0.24], [2.026, 2.183, 4.489]], "Zr": [[10.482, 5.054, 2.773], [0.149, 10.341, 2.776], [8.117, 7.304, 8.815], [9.375, 3.937, 5.725]]}}, "run_times": ["melt and quench on the learned potential PET-MAD-S 1.6 (with VASP's single points, to correct its pressure), 6 runs (100 to 103 atoms): 3,064 to 7,399 s each on 4 vCPUs (AMD EPYC, Intel Xeon).", "r²SCAN+rVV10 relaxation in VASP, 6 runs (100 to 103 atoms): 289 to 721 s each on 16 vCPUs (AMD EPYC, Intel Xeon).", "r²SCAN response to a field in VASP, 4 runs (100 to 103 atoms): 1,046 to 1,755 s each on 16 vCPUs (AMD EPYC, Intel Xeon).", "r²SCAN+rVV10 force constants in VASP, 4 runs (100 to 103 atoms): 449 to 760 s each on 16 vCPUs (AMD EPYC, Intel Xeon).", "r²SCAN+rVV10 elastic constants in VASP, 6 runs (100 to 103 atoms): 682 to 1,017 s each on 16 vCPUs (AMD EPYC, Intel Xeon).", "HSE06 levels in VASP, 4 runs (100 to 103 atoms): 154 to 304 s each on 16 vCPUs (AMD EPYC, Intel Xeon).", "r²SCAN optical spectrum in VASP, 4 runs (100 to 103 atoms): 478 to 878 s each on 16 vCPUs (AMD EPYC, Intel Xeon)."]}